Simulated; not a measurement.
{"material": "amorphous Zr₀.₉Mg₀.₁O₁.₉ on GaN", "family": "amorphous insulators on GaN and silicon carbide", "design": {"channel": "GaN", "host": "Zr", "guest": "Mg", "share": 0.1, "nitrogen": 0}, "what": "one cell of amorphous Zr₀.₉Mg₀.₁O₁.₉", "formula": "Mg4Zr32O68", "method": "Quenched from the melt with the learned potential PET-MAD, which also gave the vibrations, and relaxed with its cell in r²SCAN (our DFT code). The gap with vibrations is from one snapshot, so its difference from the gap at rest is noisy. A gap is at Γ. It passes over one filled level for every 20 anions, and up to as many empty ones that are spread over fewer than ten atoms. The optical permittivity is from r²SCAN in VASP.", "check_against_measurements": {"summary": "Barriers for holes were compared with 18 photoemission values from three groups, mostly of simple oxides on GaN. A change of insulator within one group's values was 0.63 eV off, against 1.03 eV for predicting no change, but among the metal oxides alone it was hardly better than predicting no change. Barriers for electrons failed the same check (1.6 eV off, no better than no change), and oxynitrides, the interface's own dipole and the other properties are unchecked.", "properties": {"barrier for holes": {"bar": "missed, with an error in a change of 0.63 eV, where 0.5 was allowed and predicting no change gives 1.03", "least_change_taken_as_resolved": "0.65 eV"}}, "failed": {"barrier for electrons": "an error in a change of 1.63 eV, against a bar of 0.50 and 1.60 for predicting no change"}}, "known_limit": "Against 12 measured cases on GaN and SiC, ten of this method's conduction edges were within about 0.8 eV, as often high as low. MgO's was about 3 eV too low, and that of an oxide of Al and Ti 1.5 eV too high. So a change in the barrier for electrons between insulators was no better than predicting none.", "caveats": ["By our own rule, a cell is partly crystallised if its cations' strongest Bragg peak is over half a perfect crystal's. Glassy ones have 0.15 to 0.4 of it, and some lie between.", "The hybrid's gaps of these glasses can miss those of real films by about 2 eV either way. Silica's is 9.9 eV against a measured 8.9 (Afanas'ev and Stesmans, 2000), and MgO's barriers on GaN are 2.3 eV for holes and 0.1 for electrons, against a measured 1.2 and 2.8 (Supardan and colleagues, 2019)."], "quench_ps": 14.1, "partly_crystallised": false, "density_g_cm3": 5.15, "optical_permittivity_zz": 4.41, "gap_ev": {"r2scan": 4.218, "hse06": 5.281, "dielectric_dependent_pbe0": 5.828, "dielectric_dependent_pbe0_with_vibrations": 5.505}, "cations": {"Mg": {"anions_around": 5.0, "median_bond_angstrom": 2.058}, "Zr": {"anions_around": 6.562, "median_bond_angstrom": 2.143}}, "largest_force_left_ev_angstrom": 0.041, "structure_from_learned_potential": {"lattice_angstrom": [[11.003, 0.0, 0.0], [0.0, 11.003, 0.0], [0.0, 0.0, 11.003]], "sites_fractional": [["O", 0.0949, 0.3485, 0.8713], ["O", 0.0308, 0.7109, 0.3448], ["Zr", 0.025, 0.195, 0.8197], ["O", 0.6999, 0.0575, 0.9651], ["Mg", 0.1761, 0.3005, 0.0362], ["Zr", 0.3534, 0.5064, 0.5401], ["O", 0.6907, 0.5614, 0.9365], ["O", 0.9059, 0.2163, 0.9722], ["Zr", 0.8817, 0.5628, 0.3623], ["O", 0.3452, 0.8235, 0.0425], ["O", 0.613, 0.737, 0.147], ["O", 0.1574, 0.1399, 0.9507], ["Zr", 0.4279, 0.4095, 0.1191], ["O", 0.8187, 0.8723, 0.0551], ["O", 0.0745, 0.1878, 0.6344], ["Zr", 0.1304, 0.3806, 0.3224], ["Zr", 0.2421, 0.9879, 0.9913], ["O", 0.2315, 0.521, 0.3806], ["Zr", 0.511, 0.8772, 0.081], ["O", 0.9028, 0.4539, 0.0165], ["Zr", 0.9902, 0.7868, 0.1669], ["O", 0.5351, 0.1951, 0.6224], ["Mg", 0.402, 0.1135, 0.2692], ["Zr", 0.0165, 0.8271, 0.8683], ["O", 0.3687, 0.5975, 0.183], ["Zr", 0.3913, 0.8805, 0.4611], ["O", 0.5113, 0.2561, 0.2274], ["O", 0.8476, 0.6669, 0.2001], ["O", 0.579, 0.905, 0.4796], ["O", 0.1615, 0.72, 0.1491], ["O", 0.8747, 0.6741, 0.5362], ["Zr", 0.6138, 0.1775, 0.0794], ["O", 0.7844, 0.413, 0.2901], ["Zr", 0.2518, 0.173, 0.5699], ["O", 0.2348, 0.596, 0.636], ["O", 0.3726, 0.869, 0.6436], ["Zr", 0.8299, 0.0656, 0.3576], ["Zr", 0.0115, 0.8284, 0.4909], ["O", 0.9997, 0.4703, 0.234], ["O", 0.5322, 0.0279, 0.1722], ["O", 0.6368, 0.7078, 0.6781], ["Zr", 0.2358, 0.7582, 0.7026], ["Zr", 0.7839, 0.3888, 0.875], ["O", 0.2767, 0.3416, 0.1912], ["Zr", 0.1062, 0.0927, 0.2824], ["O", 0.1821, 0.2159, 0.3909], ["O", 0.0621, 0.9912, 0.4321], ["Zr", 0.7104, 0.7747, 0.523], ["O", 0.2522, 0.0444, 0.183], ["O", 0.3224, 0.1565, 0.7376], ["O", 0.9559, 0.9858, 0.2196], ["O", 0.4673, 0.4905, 0.6942], ["Zr", 0.7665, 0.6951, 0.0309], ["Zr", 0.6464, 0.0586, 0.5704], ["O", 0.9192, 0.9994, 0.8532], ["O", 0.4259, 0.0088, 0.9323], ["O", 0.5577, 0.4758, 0.2352], ["O", 0.9272, 0.5148, 0.7912], ["O", 0.0589, 0.9167, 0.0309], ["Zr", 0.8871, 0.0448, 0.0452], ["O", 0.1518, 0.6782, 0.8678], ["O", 0.7883, 0.1476, 0.1805], ["O", 0.9431, 0.2063, 0.3677], ["Zr", 0.3029, 0.6443, 0.9962], ["Zr", 0.6033, 0.3697, 0.6391], ["O", 0.2165, 0.8005, 0.4628], ["O", 0.9661, 0.6924, 0.0032], ["O", 0.8222, 0.1128, 0.545], ["O", 0.8759, 0.2817, 0.7379], ["O", 0.0528, 0.808, 0.6716], ["Zr", 0.6294, 0.334, 0.3538], ["O", 0.6033, 0.8111, 0.918], ["Zr", 0.246, 0.6888, 0.3067], ["Mg", 0.8247, 0.626, 0.7087], ["O", 0.6895, 0.6404, 0.3915], ["Zr", 0.9168, 0.2778, 0.5503], ["O", 0.286, 0.3407, 0.5578], ["Zr", 0.8837, 0.3313, 0.1504], ["O", 0.3894, 0.7101, 0.8246], ["O", 0.0566, 0.2446, 0.1694], ["O", 0.4501, 0.5309, 0.9689], ["Zr", 0.0475, 0.5232, 0.9197], ["O", 0.8376, 0.8848, 0.4192], ["O", 0.8363, 0.7637, 0.8312], ["Zr", 0.4803, 0.1605, 0.8176], ["O", 0.4095, 0.8149, 0.2811], ["O", 0.6564, 0.1402, 0.391], ["O", 0.6249, 0.2888, 0.8146], ["O", 0.7055, 0.4904, 0.7289], ["O", 0.357, 0.0579, 0.4429], ["O", 0.7421, 0.3467, 0.5179], ["O", 0.1931, 0.9054, 0.835], ["Mg", 0.4614, 0.8778, 0.8008], ["O", 0.7585, 0.9176, 0.6465], ["O", 0.4234, 0.6587, 0.4434], ["Zr", 0.5323, 0.6474, 0.2892], ["O", 0.5155, 0.4091, 0.4718], ["O", 0.2102, 0.4869, 0.0161], ["O", 0.9896, 0.4297, 0.4638], ["Zr", 0.737, 0.9227, 0.8276], ["O", 0.7102, 0.3311, 0.0527], ["O", 0.5788, 0.009, 0.7508], ["Zr", 0.5512, 0.6035, 0.815], ["O", 0.4614, 0.2535, 0.9929]]}, "structure_after_r2scan": {"lattice_angstrom": [[10.94, 0.243, 0.171], [0.243, 11.096, 0.083], [0.171, 0.083, 10.91]], "sites_fractional": [["O", 0.108, 0.349, 0.8713], ["O", 0.0357, 0.7161, 0.3448], ["Zr", 0.0396, 0.2013, 0.8199], ["O", 0.6997, 0.0596, 0.9621], ["Mg", 0.1904, 0.2954, 0.0374], ["Zr", 0.3551, 0.5086, 0.5384], ["O", 0.6961, 0.565, 0.9362], ["O", 0.9077, 0.2152, 0.9669], ["Zr", 0.882, 0.5574, 0.3618], ["O", 0.3494, 0.8213, 0.0393], ["O", 0.6163, 0.7379, 0.1493], ["O", 0.1587, 0.1358, 0.9524], ["Zr", 0.426, 0.4145, 0.123], ["O", 0.8196, 0.8708, 0.0606], ["O", 0.0826, 0.1819, 0.6332], ["Zr", 0.1419, 0.3831, 0.3401], ["Zr", 0.2365, 0.979, 0.9917], ["O", 0.2277, 0.5329, 0.3845], ["Zr", 0.508, 0.8815, 0.0884], ["O", 0.9102, 0.4477, 0.0228], ["Zr", 0.9842, 0.7876, 0.168], ["O", 0.5296, 0.1978, 0.6254], ["Mg", 0.3923, 0.1312, 0.2591], ["Zr", 0.015, 0.8234, 0.8665], ["O", 0.3679, 0.5999, 0.1852], ["Zr", 0.3896, 0.8867, 0.4549], ["O", 0.5151, 0.2615, 0.2275], ["O", 0.8509, 0.6648, 0.2038], ["O", 0.5751, 0.9062, 0.4791], ["O", 0.1624, 0.7235, 0.1447], ["O", 0.8746, 0.673, 0.5364], ["Zr", 0.6162, 0.1832, 0.0765], ["O", 0.7858, 0.4173, 0.2903], ["Zr", 0.2611, 0.1821, 0.5673], ["O", 0.2376, 0.5981, 0.641], ["O", 0.3745, 0.8734, 0.6399], ["Zr", 0.8297, 0.0599, 0.3555], ["Zr", 0.0035, 0.8288, 0.4927], ["O", 0.0092, 0.464, 0.242], ["O", 0.5271, 0.0362, 0.1673], ["O", 0.6354, 0.7075, 0.6822], ["Zr", 0.24, 0.7624, 0.699], ["Zr", 0.7907, 0.3877, 0.8802], ["O", 0.2814, 0.3326, 0.2042], ["Zr", 0.099, 0.0947, 0.2796], ["O", 0.1665, 0.2069, 0.3968], ["O", 0.0332, 0.9935, 0.429], ["Zr", 0.7064, 0.7718, 0.5214], ["O", 0.2503, 0.0409, 0.1821], ["O", 0.3163, 0.1763, 0.7416], ["O", 0.9567, 0.9869, 0.213], ["O", 0.4673, 0.4879, 0.6951], ["Zr", 0.7687, 0.696, 0.0283], ["Zr", 0.6416, 0.0561, 0.5685], ["O", 0.9152, 0.9925, 0.8486], ["O", 0.4178, 0.0115, 0.9309], ["O", 0.5584, 0.4756, 0.2348], ["O", 0.9305, 0.5144, 0.7988], ["O", 0.0551, 0.9135, 0.026], ["Zr", 0.8848, 0.0424, 0.0386], ["O", 0.1558, 0.6744, 0.8684], ["O", 0.7842, 0.1463, 0.177], ["O", 0.9289, 0.2081, 0.3539], ["Zr", 0.3018, 0.6473, 0.9967], ["Zr", 0.6078, 0.3649, 0.6449], ["O", 0.214, 0.8117, 0.4631], ["O", 0.968, 0.6889, 0.0045], ["O", 0.8198, 0.1068, 0.546], ["O", 0.8847, 0.2851, 0.7356], ["O", 0.0518, 0.8065, 0.6724], ["Zr", 0.6326, 0.3326, 0.3535], ["O", 0.6051, 0.8187, 0.9238], ["Zr", 0.2422, 0.6953, 0.3075], ["Mg", 0.8249, 0.6233, 0.7121], ["O", 0.6861, 0.6364, 0.3956], ["Zr", 0.9182, 0.2646, 0.5477], ["O", 0.2731, 0.3501, 0.5264], ["Zr", 0.8899, 0.3249, 0.1573], ["O", 0.3923, 0.7116, 0.8222], ["O", 0.0621, 0.2389, 0.1623], ["O", 0.4542, 0.5323, 0.9709], ["Zr", 0.0533, 0.5207, 0.9232], ["O", 0.8293, 0.8783, 0.4097], ["O", 0.8359, 0.7615, 0.8342], ["Zr", 0.4746, 0.1636, 0.8219], ["O", 0.4142, 0.8182, 0.2766], ["O", 0.6539, 0.1397, 0.3929], ["O", 0.6271, 0.2831, 0.8194], ["O", 0.7073, 0.4856, 0.7299], ["O", 0.3591, 0.0653, 0.4394], ["O", 0.7434, 0.3405, 0.5167], ["O", 0.1941, 0.9006, 0.8315], ["Mg", 0.4619, 0.8775, 0.8012], ["O", 0.7572, 0.9104, 0.6421], ["O", 0.4181, 0.6607, 0.4422], ["Zr", 0.5344, 0.6452, 0.2881], ["O", 0.5172, 0.4066, 0.4749], ["O", 0.2202, 0.4833, 0.0209], ["O", 0.9871, 0.4204, 0.4707], ["Zr", 0.7359, 0.9236, 0.8262], ["O", 0.7107, 0.3345, 0.0546], ["O", 0.5758, 0.0103, 0.7514], ["Zr", 0.5521, 0.5972, 0.8145], ["O", 0.452, 0.2573, 0.9961]]}, "run_times": ["r²SCAN and HSE06 on the channel's crystal in our DFT code (4 atoms): 11 s on 16 vCPUs (Intel Xeon).", "melt, quench and vibrations of the glass with PET-MAD, 6 runs (104 atoms): 2,527 to 2,628 s each on 4 vCPUs (AMD EPYC).", "r²SCAN relaxation of the glass in our DFT code, 6 runs (104 atoms): 164 to 568 s each on 16 vCPUs (AMD EPYC).", "levels of the glass in our DFT code, once with HSE06 and twice with dielectric-dependent PBE0, 6 runs (104 atoms): 197 to 679 s each on 16 vCPUs (AMD EPYC, Intel Xeon).", "melt and quench of the insulator on the channel with PET-MAD, 10 runs (284 atoms): 580 to 3,036 s each on 16 vCPUs (AMD EPYC, Intel Xeon).", "r²SCAN relaxation of the stack in our DFT code, 10 runs (374 atoms): 377 to 968 s each on 16 vCPUs (Intel Xeon)."]}